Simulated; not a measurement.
{"formula": "MnFeB2", "space_group": "Amm2", "property": "magnetic moments under pressure", "method": {"name": "r²SCAN, from cells of slightly less and more volume with the shape and atoms relaxed, at 0 K", "program": "dft", "known_error": "In our tests of r²SCAN on three strongly magnetic metals, the net moment's fall with pressure was within 12% of the measured one in two of them, but three times too small in YFe₂, and in 29 crystals whose d ln m/d ln V was 1 or more, another meta-GGA found no magnetic order in half, and typically differed by a factor of two in the rest."}, "notes": ["The remaining notes are on the crystal's structure and ground state.", "r²SCAN can give a metal moments that are too large, or that the real one lacks, and can choose the wrong order."], "structure": {"cell": {"a": 2.928, "b": 2.962, "c": 7.656}, "sites": [["Mn", "2a", 0, 0, 0], ["Fe", "2b", 0.5, 0, 0.295], ["B", "2a", 0, 0, 0.7144], ["B", "2b", 0.5, 0, 0.5823]], "relaxed_in": "r²SCAN", "starting_structure": "a calculated one, made by putting other elements into a structure from the Materials Project or the Crystallography Open Database and relaxing it with the learned potential PET-OMat"}, "values": {"log_moment_slope_with_log_volume": 1.15, "hydrostatic_bulk_modulus_GPa": 238}, "ground_state": {"method": "r²SCAN", "program": "dft", "energy_above_hull_meV_per_atom": 0, "magnetic_order": "ferromagnetic"}, "notes_on_the_results": {"notes": ["With 2% less and more volume (steps of 0.02 in ln V), and the shape and atoms relaxed, in the same magnetic order, the pressure changes by +4.96 and −4.55 GPa, which is a bulk modulus of 238 GPa. Each 1% of volume changes a by 0.28%, b by 0.38% and c by 0.34%.", "The integral of the spin density's size, which is 1.27 μB per atom, changes by −2.33% when squeezed and by +2.27% when stretched, so d ln m/d ln V is 1.15. The net moment changes by −0.092 and +0.088 μB per formula unit."]}, "run_times": {"this_property": ["r²SCAN relaxation in a fixed cell, 6 runs (4 atoms, 6,318 k-points, spin-polarised): from 20 s (1 step) to 41 s (3 steps) on 16 vCPUs (AMD EPYC), summing to 3.1 min."]}}